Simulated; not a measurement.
{"formula": "RbPO3", "space_group": "Pnma", "property": "refractive index and optical absorption", "method": {"name": "r²SCAN by independent particles, moved to HSE06's gap, without excitons, local fields, phonons or spin–orbit coupling", "program": "dft", "known_error": "In our tests on 54 crystals with direct gaps over 1.2 eV, it missed the refractive index measured below the gap by 3% on average, while Abbe numbers were about a quarter too high, and absorption near the edge was often only half the measured."}, "notes": ["The onsets share the error of HSE06's gap. In our tests on 19 crystals other than halides to which it gave over 6 eV, HSE06 missed the measured gap, mostly an edge of absorption, by 0.65 eV on average, and was usually too narrow.", "The remaining notes are on the crystal's structure and ground state.", "A real form can lie above another if it is made at high pressure or temperature. DFT can also misrank two forms, as r²SCAN puts rutile above anatase, and hcp Co above bcc.", "The gap in r²SCAN is typically 20 to 30% too narrow, by our tests."], "values": {"refractive_index_at_long_wavelengths": 1.51, "electronic_permittivity": 2.28, "refractive_index_at_589_nm": 1.52, "refractive_index_at_589_nm_by_polarisation": {"along a": 1.5, "along b": 1.53, "along c": 1.52}, "birefringence_at_long_wavelengths": 0.028, "birefringence_at_589_nm": 0.029, "abbe_number": 81, "onset_of_direct_absorption_at_1_per_μm_eV": 7.9, "onset_above_band_gap_eV": 1.2, "onset_of_direct_absorption_at_10_per_μm_eV": 8.84, "direct_absorption_at_589_nm_per_μm": 0, "efficiency_of_an_ideal_solar_cell_0.5_μm_thick_by_direct_absorption_percent": 0.0}, "structure": {"cell": {"a": 4.524, "b": 6.114, "c": 12.796}, "sites": [["Rb", "4c", 0.2228, 0.25, 0.0948], ["P", "4c", 0.3286, 0.25, 0.8248], ["O", "4c", 0.1718, 0.25, 0.7115], ["O", "8d", 0.229, 0.54, 0.3798]], "relaxed_in": "r²SCAN", "starting_structure": "a calculated one from the Materials Project"}, "ground_state": {"method": "r²SCAN", "program": "dft", "energy_above_hull_meV_per_atom": 12, "magnetic_order": "none"}, "notes_on_the_results": {"notes": ["Every transition is moved up by 1.09 eV, which makes the least direct gap 6.70 eV, as in HSE06. That is also its band gap.", "The transition across r²SCAN's least direct gap, at Γ, is weak: its Kane energy 2|p|²/m is 0.20 eV, as a mean over polarisations (0.00 along a, 0.61 along b and 0.00 along c). The first transition at that point whose mean Kane energy is 1 eV or more lies 1.21 eV higher.", "Direct absorption that is under 1 per μm, but can still matter in a thick piece, begins at the least direct gap of 6.70 eV.", "Some polarisation reaches 1 per μm at 7.07 eV, and at 8.19 eV all of them do, a spread of 1.11 eV. By axis, it is first reached at 7.90 eV along a, 7.07 eV along b and 8.19 eV along c.", "Up to 14 eV, the mean ε₂, smoothed by 0.1 eV, has peaks of 2.5 at 11.3 eV and 2.1 at 13.1 eV.", "The remaining notes are on the crystal's structure and ground state.", "The crystal lies 12 meV per atom above another structure of this formula, a measured one (COD 2310557) in space group P2_1/c."]}, "run_times": {"this_property": ["HSE06 single point with band energies (20 atoms, 18 k-points, bands at 7 k-points): 16 s on 16 vCPUs (AMD EPYC).", "r²SCAN single point with independent-particle optics (20 atoms, 48 k-points, 24-point k-mesh for the optics, 140 bands, k·p interpolation between the k-points): 57 s on 4 vCPUs (AMD EPYC).", "r²SCAN single point with independent-particle optics (20 atoms, 48 k-points, 1 k-point for the optics, 47 empty bands): 21 s on 4 vCPUs (AMD EPYC).", "Together these used 9.5 vCPU-minutes."]}}